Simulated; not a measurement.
{"formula": "NaBr2Cl6", "space_group": "C2/c", "property": "band gap", "method": {"name": "HSE06, without phonons or spin–orbit coupling", "program": "dft", "known_error": "We have no test on such magnets, and in our tests on 44 magnetic insulators of 3d metals HSE06 missed the measured gap by 0.7 eV on average."}, "notes": ["Whether the gap is direct is judged in the zone of the magnetic cell, which is twice as large as the crystal's primitive cell and folds its bands.", "The remaining notes are on the crystal's structure and ground state.", "r²SCAN+rVV10 can choose the wrong magnetic order, or give one to a crystal that really has none."], "structure": {"cell": {"a": 10.434, "b": 14.115, "c": 7.542, "beta": 99.19}, "sites": [["Na", "4e", 0, 0.0732, 0.25], ["Br", "8f", 0.218, 0.3233, 0.2292], ["Cl", "8f", 0.0884, 0.4815, 0.4753], ["Cl", "8f", 0.0822, 0.2248, 0.0494], ["Cl", "8f", 0.1441, 0.058, 0.5886]], "relaxed_in": "r²SCAN+rVV10", "starting_structure": "a calculated one from the Alexandria database"}, "values": {"band_gap_eV": 0.67, "gap_type": "direct", "least_direct_gap_eV": 0.67, "sizes_of_the_largest_moments_within_atomic_spheres_μB": {"Br": 0.17, "Cl": 0.13}}, "ground_state": {"method": "r²SCAN+rVV10", "program": "dft", "energy_above_hull_meV_per_atom": 85, "band_gap_eV": 0.2, "magnetic_order": "antiferromagnetic"}, "notes_on_the_results": {"notes": ["The remaining notes are on the crystal's structure and ground state.", "Each spin is spread over several atoms or lies between them. The spin density's absolute value adds up to 0.91 μB per formula unit, and the moments within atomic spheres, without their signs, to 0.58. The state that counts as parallel spins has a net moment of 1.00 μB per formula unit."]}, "run_times": {"this_property": ["HSE06 single point with band energies, 2 runs (36 atoms, 6 k-points, spin-polarised): 2.9 min (bands at 5 k-points) and 3.8 min (bands at 7 k-points) on 32 vCPUs (Intel Xeon)."]}}